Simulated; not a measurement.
{"formula": "Pd3Pt3Zn2", "space_group": "Pmmm", "property": "relaxed structure and formation energy", "method": {"name": "r²SCAN", "program": "our DFT code", "known_error": "On alloys and other crystals with few anions or none in our tests, it missed measured formation enthalpies by 0.05 eV per atom and volumes by 1.5% on average. Its competing phases and elements may have used any of our builds. Put on one zero, their energies agreed within 0.13 meV per atom in nine of ten, but about one magnetic run in fifty ended in another state."}, "notes": ["A learned potential took the relaxation's first steps, and DFT finished it. No distortion of lower symmetry was looked for, except any that an order of spins or orbitals brings, so the crystal may be unstable against one.", "The values with spin–orbit coupling rest on a further run, with no atom moved. All the others leave it out. In our tests on six compounds, our DFT code and VASP differed by 0.01 eV per atom on average in the coupling's effect on the formation energy.", "The hull is built from a list of measured and predicted phases of these elements, in the same method. Most of those were relaxed by a learned potential and then loosely by DFT, which in a few left the potential's cell as it was.", "In our tests the cohesive energies of 22 transition metals missed by 0.4 eV per atom on average, and a compound carries its elements' errors in proportion.", "The states at the Fermi level are averaged over about 0.1 eV.", "A label such as Pd1 counts that element's sites, in the structure's order.", "The formation energy is relative to fcc Pd (ferromagnetic in r²SCAN, unlike the real metal; the moments lower that metal by about 10 meV per Pd atom), fcc Pt and hcp Zn.", "Our list of phases has no other structure of this formula, so none was compared."], "structure": {"cell": {"a": 3.888, "b": 3.882, "c": 7.762}, "sites": [["Pd", "1a", 0, 0, 0], ["Pd", "1c", 0, 0, 0.5], ["Pd", "1f", 0.5, 0.5, 0], ["Pt", "1h", 0.5, 0.5, 0.5], ["Pt", "2r", 0, 0.5, 0.2497], ["Zn", "2s", 0.5, 0, 0.2487]], "relaxed_in": "r²SCAN", "before_relaxation": {"source": "a calculated one from the Alexandria database", "space_group": "Pmmm", "cell": {"a": 3.913, "b": 3.935, "c": 7.828}, "sites": [["Pd", "1a", 0, 0, 0], ["Pd", "1c", 0, 0, 0.5], ["Pd", "1f", 0.5, 0.5, 0], ["Pt", "1h", 0.5, 0.5, 0.5], ["Pt", "2r", 0, 0.5, 0.2498], ["Zn", "2s", 0.5, 0, 0.2491]]}}, "values": {"formation_energy_eV_per_atom": -0.339, "energy_above_hull_meV_per_atom": 37, "cohesive_energy_eV_per_atom": 4.38, "band_gap_eV": 0.0, "states_at_fermi_level_per_eV_per_atom": 1.03, "unenhanced_sommerfeld_coefficient_mJ_per_K2_per_mol_of_atoms": 2.44, "density_g_per_cm3": 14.67, "volume_Å3_per_atom": 14.64, "magnetic_order": "none", "formation_energy_with_spin_orbit_eV_per_atom": -0.328, "band_gap_with_spin_orbit_eV": 0.0, "states_at_fermi_level_with_spin_orbit_per_eV_per_atom": 1.0, "dimensions_of_bonding": 3, "is_polar": false, "nearest_neighbours_Å": {"Pd–Pt": 2.74, "Pd–Zn": 2.74}, "neighbours": {"Pd1": "4 Zn at 2.74 Å, 4 Pt at 2.74 Å and 4 Pd at 2.75 Å [cuboctahedron]", "Pd2": "8 Pt at 2.75 Å and 4 Zn at 2.75 Å [cuboctahedron]", "Pd3": "4 Zn at 2.74 Å, 4 Pt at 2.75 Å and 4 Pd at 2.75 Å [cuboctahedron]", "Pt1": "4 Pd at 2.75 Å, 4 Pt at 2.75 Å and 4 Zn at 2.75 Å [cuboctahedron]", "Pt2": "6 Pd (2 at 2.74 and 4 at 2.75 Å), 4 Zn at 2.75 Å and 2 Pt at 2.75 Å [cuboctahedron]", "Zn": "6 Pd (4 at 2.74 and 2 at 2.75 Å) and 6 Pt at 2.75 Å [cuboctahedron]"}, "shortest_distances_of_other_pairs_Å": {"Zn–Zn": 3.86}, "lowest_mixture_of_other_formulas": [{"formula": "Pd2Zn", "space_group": "Pnma", "share_of_atoms": 0.5, "formation_energy_eV_per_atom": -0.48, "structure_is_from": "the Materials Project"}, {"formula": "PdPt9Zn2", "space_group": "P4/mmm", "share_of_atoms": 0.5, "formation_energy_eV_per_atom": -0.273, "structure_is_from": "Alexandria"}], "energy_above_that_mixture_meV_per_atom": 37}, "notes_on_the_results": {"notes": ["No lower state came from starting with parallel or opposed spins."]}, "run_times": {"relaxation_and_ground_state": ["The learned potential PET-MAD, first guess at the structure, which DFT may not use (8 atoms): 10 s on 4 vCPUs (Intel Xeon).", "Our DFT code, r²SCAN single point, 19 runs (8 atoms): from 8 s (294 k-points, light settings) to 21 s (294 k-points, spin-polarised, light settings) on 4 vCPUs (AMD EPYC), summing to 4.3 min.", "Our DFT code, r²SCAN single point, 2 runs (16 atoms, spin-polarised, light settings): 21 s (150 k-points) and 26 s (160 k-points) on 16 vCPUs (Intel Xeon).", "Our DFT code, r²SCAN relaxation, 2 runs (8 atoms): 11 s (800 k-points, 5 steps) and 12 s (320 k-points, 6 steps) on 16 vCPUs.", "Our DFT code, r²SCAN single point with band energies (8 atoms, 392 k-points, bands at 330 k-points): 8 s on 16 vCPUs (AMD EPYC).", "Our DFT code, r²SCAN single point with density of states (8 atoms, 160 k-points, 1,280-point k-mesh for the density of states): 15 s on 4 vCPUs (AMD EPYC).", "Our DFT code, r²SCAN+SOC single point with density of states (8 atoms, 160 k-points, 1,280-point k-mesh for the density of states): 40 s on 16 vCPUs (Intel Xeon).", "Together these used 50 vCPU-minutes."]}}